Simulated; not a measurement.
{"formula": "ScMgRh2Ga2", "space_group": "P-3m1", "property": "Bader charges", "method": {"name": "r²SCAN, with Bader's analysis of the density", "program": "our DFT code", "known_error": "In our tests on over 100 crystals, our DFT code's and VASP's mean charges of an element differed by 0.01 e in the median, and by about 0.3 e at most, in perchlorates, where our DFT code's match a calculation with all the electrons."}, "notes": ["A Bader charge is not an oxidation state: in a salt it's usually smaller, and in an alloy it also counts how the atoms share the space.", "Our own script averages the atoms' charges, and gives any maximum of the density on a bond between two like atoms of a non-metal or metalloid to those atoms.", "Electrons between the atoms, as in an electride, count as an atom's unless the density has a maximum there."], "values": {"mean_charges_e": {"Sc": 1.54, "Mg": 1.59, "Rh": -1.45, "Ga": -0.12}, "mean_basin_volumes_Å3": {"Sc": 11.2, "Mg": 5.2, "Rh": 22.8, "Ga": 16.2}}, "structure": {"cell": {"a": 4.318, "c": 5.859}, "sites": [["Sc", "1a", 0, 0, 0], ["Mg", "1b", 0, 0, 0.5], ["Rh", "2d", "1/3", "2/3", 0.3124], ["Ga", "2d", "1/3", "2/3", 0.7601]], "relaxed_in": "r²SCAN", "starting_structure": "a calculated one from the Alexandria database"}, "ground_state": {"method": "r²SCAN", "program": "our DFT code", "energy_above_hull_meV_per_atom": 61, "magnetic_order": "none"}, "run_times": {"this_property": ["Our DFT code, r²SCAN single point with Bader charges (6 atoms, 972 k-points): 16 s on 4 vCPUs (AMD EPYC)."]}}